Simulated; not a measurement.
{"formula": "MnFe2Ti3(PO4)6", "space_group": "P1", "property": "Bader charges", "method": {"name": "r²SCAN+U (U = 1.7 eV on Mn, 2.5 eV on Fe and 1.4 eV on Ti), with Bader's analysis of the density", "program": "our DFT code", "known_error": "In our tests on over 100 crystals, our DFT code's and VASP's mean charges of an element differed by 0.01 e in the median, and by about 0.3 e at most, in perchlorates, where our DFT code's match a calculation with all the electrons."}, "notes": ["Sites are numbered by element in the order of the structure's list, and are given only where an element's atoms differ by 0.05 e or more.", "A Bader charge is not an oxidation state: in a salt it's usually smaller, and in an alloy it also counts how the atoms share the space.", "Our own script averages the atoms' charges, and gives any maximum of the density on a bond between two like atoms of a non-metal or metalloid to those atoms.", "The remaining notes are on the crystal's structure and ground state.", "In our tests on oxides, the gap in r²SCAN with a U missed measured ones by 0.5 eV on average, and was about as often too wide as too narrow.", "r²SCAN+U can choose the wrong magnetic order, or give one to a crystal that really has none.", "With a U, an order of the d orbitals can distort a crystal far more than it really does."], "caution": "The crystal's structure or ground state is in some doubt; see the notes after the results.", "structure": {"cell": {"a": 8.443, "b": 8.518, "c": 8.519, "alpha": 60.83, "beta": 61.1, "gamma": 61.12}, "sites": [["Mn", "1a", 0, 0, 0], ["Fe", "1a", 0.1384, 0.1439, 0.1405], ["Fe", "1a", 0.6404, 0.6451, 0.6419], ["Ti", "1a", 0.2844, 0.289, 0.2864], ["Ti", "1a", 0.4973, 0.4993, 0.4972], ["Ti", "1a", 0.7876, 0.7932, 0.7908], ["P", "1a", 0.0966, 0.6831, 0.4006], ["P", "1a", 0.1943, 0.599, 0.8956], ["P", "1a", 0.3988, 0.1008, 0.6829], ["P", "1a", 0.5935, 0.8995, 0.1921], ["P", "1a", 0.6822, 0.4027, 0.0994], ["P", "1a", 0.8958, 0.195, 0.5958], ["O", "1a", 0.025, 0.6533, 0.8319], ["O", "1a", 0.0574, 0.2008, 0.4011], ["O", "1a", 0.1035, 0.8714, 0.2445], ["O", "1a", 0.1401, 0.5227, 0.334], ["O", "1a", 0.1754, 0.7481, 0.9524], ["O", "1a", 0.1972, 0.4049, 0.0576], ["O", "1a", 0.2433, 0.1036, 0.8718], ["O", "1a", 0.2477, 0.6152, 0.4907], ["O", "1a", 0.3337, 0.1437, 0.5209], ["O", "1a", 0.3907, 0.5661, 0.7348], ["O", "1a", 0.3976, 0.0605, 0.1962], ["O", "1a", 0.4862, 0.2529, 0.617], ["O", "1a", 0.5224, 0.3344, 0.1408], ["O", "1a", 0.5569, 0.9038, 0.7017], ["O", "1a", 0.5609, 0.7373, 0.3855], ["O", "1a", 0.6137, 0.489, 0.2516], ["O", "1a", 0.6483, 0.8374, 0.0233], ["O", "1a", 0.699, 0.5615, 0.9033], ["O", "1a", 0.7359, 0.3904, 0.5604], ["O", "1a", 0.7436, 0.9576, 0.1726], ["O", "1a", 0.8327, 0.0269, 0.6479], ["O", "1a", 0.8733, 0.2483, 0.1042], ["O", "1a", 0.8975, 0.7007, 0.5571], ["O", "1a", 0.9532, 0.173, 0.7465]], "relaxed_in": "r²SCAN+U (U = 1.7 eV on Mn, 2.5 eV on Fe and 1.4 eV on Ti)", "starting_structure": "a calculated one from the Materials Project"}, "values": {"mean_charges_e": {"Mn": 1.63, "Fe": 1.59, "Ti": 2.48, "P": 3.9, "O": -1.49}, "charges_of_unlike_sites_e": {"O1": -1.43, "O2": -1.49, "O3": -1.54, "O4": -1.44, "O5": -1.55, "O6": -1.49, "O7": -1.54, "O8": -1.44, "O9": -1.44, "O10": -1.5, "O11": -1.5, "O12": -1.44, "O13": -1.44, "O14": -1.49, "O15": -1.49, "O16": -1.44, "O17": -1.42, "O18": -1.5, "O19": -1.49, "O20": -1.55, "O21": -1.42, "O22": -1.54, "O23": -1.51, "O24": -1.55}, "mean_basin_volumes_Å3": {"Mn": 9.5, "Fe": 11.0, "Ti": 6.8, "P": 2.8, "O": 15.3}}, "ground_state": {"method": "r²SCAN+U", "program": "our DFT code", "energy_above_hull_meV_per_atom": 26, "magnetic_order": "antiferromagnetic"}, "notes_on_the_results": {"notes": ["The remaining notes are on the crystal's structure and ground state.", "The crystal's structure is within 0.1 Å of space group R3.", "The crystal's relaxation began in space group R3 with 36 atoms in the primitive cell, and didn't keep that symmetry."]}, "run_times": {"this_property": ["Our DFT code, r²SCAN+U single point with Bader charges (72 atoms, 72 k-points, spin-polarised): 11 min on 32 vCPUs (AMD EPYC)."]}}